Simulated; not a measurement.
{"formula": "Bi3MoO7", "space_group": "C2", "property": "lattice thermal conductivity", "of": {"temperature_K": 300}, "method": {"name": "harmonic phonons by finite displacements in r²SCAN+U", "program": "Our DFT code for the forces and phonopy 4.13 for the interpolation, with our own scripts for the force constants and sums", "known_error": "In our tests of r²SCAN, 11 of 136 crystals with a measured structure had an imaginary mode, and in 7 crystals whose lowest mode was at 20i to 73i cm⁻¹, VASP's lay within 9 cm⁻¹ of it."}, "notes": ["Wavevectors q are in the reciprocal axes of the conventional cell. After ≡ comes the shortest equivalent one.", "The vibrations are calculated without spin–orbit coupling, which can shift them with such heavy atoms.", "The remaining notes are on the crystal's structure and ground state.", "The gap in r²SCAN+U may be too narrow, but a U on Mo or W can also open a gap in a crystal that is really a metal.", "r²SCAN+U can choose the wrong magnetic order, or give one to a crystal that really has none.", "A U can give moments to a compound with one d electron that really has none, as it does the metal SrVO₃, and VO₂, whose ions really pair.", "With a U, an order of the d orbitals can distort a crystal far more than it really does."], "caution": "Some of these results are doubtful; see the notes after them.", "structure": {"cell": {"a": 7.772, "b": 11.032, "c": 7.622, "beta": 90.99}, "sites": [["Bi", "4c", 0.0493, 0, 0.2486], ["Bi", "4c", 0.2315, 0.2634, 0.0232], ["Bi", "4c", 0.2387, 0.7425, 0.4916], ["Mo", "4c", 0.0058, 0.492, 0.2511], ["O", "2a", 0, 0.1528, 0], ["O", "2a", 0, 0.4195, 0], ["O", "2a", 0, 0.8916, 0], ["O", "2b", 0, 0.1604, 0.5], ["O", "2b", 0, 0.5274, 0.5], ["O", "2b", 0, 0.8765, 0.5], ["O", "4c", 0.1532, 0.6078, 0.1944], ["O", "4c", 0.1654, 0.354, 0.2905], ["O", "4c", 0.2035, 0.6088, 0.7796], ["O", "4c", 0.2082, 0.377, 0.7212]], "relaxed_in": "r²SCAN+U (U = 2.7 eV on Mo)", "starting_structure": "a calculated one from the Alexandria database"}, "values": {"conductivity_W_per_m_K": null}, "ground_state": {"method": "r²SCAN+U", "program": "our DFT code", "energy_above_hull_meV_per_atom": 31, "magnetic_order": "antiferromagnetic"}, "notes_on_the_results": {"notes": ["No conductivity was calculated, since the Boltzmann equation needs every phonon to be real.", "There are imaginary modes at 3 of the 6 wavevectors that were calculated. The lowest calculated mode is 78i cm⁻¹ at the zone-boundary point q = (1, 0, 0) ≡ (0, 1, 0). It has 66% of its kinetic energy on O and 30% on Bi. O moves furthest. So the crystal would distort at 0 K, unless zero-point motion prevents it. Heat can make such a structure stable, which harmonic phonons can't show.", "Its d or f orbitals are ordered, and how its modes split depends on which of their states the search found.", "The remaining notes are on the crystal's structure and ground state.", "The crystal's relaxation began in space group C222_1 with 22 atoms in the primitive cell, and didn't keep that symmetry.", "Started from a learned potential's guess instead, DFT relaxes the crystal into another form, with space group P1 and 14.87 Å³ per atom, which is 3 meV per atom lower."]}, "run_times": {"this_property": ["Our DFT code, r²SCAN+U single point, 307 runs (spin-polarised): from 45 s (44 atoms, 32 k-points) to 11 min (88 atoms, 16 k-points) on 16 vCPUs, summing to 19 h.", "Our DFT code, PBEsol+U single point, 3 runs (44 atoms, spin-polarised): from 9 s (18 k-points) to 82 s (75 k-points) on 16 vCPUs, summing to 2.1 min.", "Our DFT code, PBEsol+U search for the lowest filling of the orbitals (44 atoms, 9 k-points, spin-polarised, light settings): 1.9 min on 16 vCPUs (Intel Xeon).", "Our DFT code, PBEsol+U relaxation (44 atoms, 18 k-points, spin-polarised, 9 steps): 58 s on 16 vCPUs (Intel Xeon).", "Our DFT code, PBEsol+U single point with band energies, 2 runs (44 atoms, 75 k-points, spin-polarised): 1.7 min (bands at 44 k-points) and 3.2 min (bands at 55 k-points) on 16 vCPUs (Intel Xeon).", "Our DFT code, PBEsol+U DFPT permittivity and Born charges with their ground state (44 atoms, 32 k-points, further k-points of its own for the field's response, spin-polarised): 6.0 min on 16 vCPUs (Intel Xeon).", "phonopy, phonon spectrum and thermal properties from given force constants (22 atoms): 15 s on 4 vCPUs (Intel Xeon).", "phonopy, phonon density of states from given force constants (22 atoms): 5 s on 4 vCPUs (Intel Xeon).", "Together these used 308 vCPU-hours."]}}